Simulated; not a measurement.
{"formula": "Bi6GeTe10", "space_group": "R-3m", "property": "effective masses", "method": {"name": "r²SCAN+rVV10 without spin–orbit coupling or phonons, as the bare bands' conductivity masses, averaged over each edge's carriers at 300 K", "program": "The DFT code and BoltzTraP2 26.3.1", "known_error": "In our tests on two lead chalcogenides, of whose gaps spin–orbit coupling takes much, masses without it were about four times the measured ones or more."}, "notes": ["A carrier's mass is the harmonic mean over directions.", "The distance to the next band is the least at one k-point, among the states within 0.1 eV of the edge.", "Coordinates of k are in the reciprocal axes of the conventional cell.", "The remaining notes are on the crystal's structure and ground state.", "Without spin–orbit coupling, the gap in r²SCAN+rVV10 of a compound of Pb, Bi or Po can be far wider than the real one, as it is in PbTe and Bi₂Te₃.", "With spin–orbit coupling a gap in r²SCAN+rVV10 is usually too narrow, so it needn't be nearer the real one than the gap without."], "caution": "Some of these results are doubtful; see the notes after them.", "structure": {"cell": {"a": 4.37, "c": 104.72}, "sites": [["Bi", "6c", 0, 0, 0.2365], ["Bi", "6c", 0, 0, 0.2979], ["Bi", "6c", 0, 0, 0.4693], ["Ge", "3a", 0, 0, 0], ["Te", "6c", 0, 0, 0.0519], ["Te", "6c", 0, 0, 0.1164], ["Te", "6c", 0, 0, 0.1809], ["Te", "6c", 0, 0, 0.349], ["Te", "6c", 0, 0, 0.4137]], "relaxed_in": "r²SCAN+rVV10", "starting_structure": "a guess, made by putting other elements into another crystal's structure, and relaxing or resizing it with learned potentials"}, "values": {"electron_mass_mₑ": 0.34, "electron_masses_by_direction_mₑ": {"in the ab plane": 0.24, "along c": 1.6}, "electron_density_of_states_mass_mₑ": 0.41, "effective_density_of_conduction_states_at_300_K_per_cm3": 6.6e+18, "conduction_bottom_at": "zone-boundary point k = (0, 0, 1.5)", "distance_to_the_next_conduction_band_eV": 0.01, "hole_mass_mₑ": 0.29, "hole_masses_by_direction_mₑ": {"in the ab plane": 0.2, "along c": 2.5}, "hole_density_of_states_mass_mₑ": 0.3, "effective_density_of_valence_states_at_300_K_per_cm3": 4.2e+18, "valence_top_at": "zone-boundary point k = (0, 0, 1.5)", "distance_to_the_next_valence_band_eV": 0.02}, "ground_state": {"method": "r²SCAN+rVV10", "program": "dft", "energy_above_hull_meV_per_atom": 7, "magnetic_order": "none"}, "notes_on_the_results": {"notes": ["Spin–orbit coupling, which is left out, takes much of HSE06's gap, so the real masses may be far from these, and even several times lighter.", "With spin–orbit coupling HSE06 leaves little or no gap, so the real crystal may be a semimetal without these band edges."]}, "run_times": {"this_property": ["r²SCAN+rVV10 single point with band energies, 6 runs (17 atoms, 49 k-points): from 8 s (bands at 14 k-points) to 63 s (bands at 320 k-points) on 16 vCPUs (AMD EPYC), summing to 4.0 min.", "BoltzTraP2, band interpolation and Boltzmann transport (17 atoms, 13 bands, 507 irreducible k-points): 9 s on 4 vCPUs (AMD EPYC).", "Together these used 65 vCPU-minutes."]}}